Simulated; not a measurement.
{"formula": "Ca3DyBi3", "space_group": "Cc", "property": "effective masses", "method": {"name": "r²SCAN+rVV10 without spin–orbit coupling or phonons, as the bare bands' conductivity masses, averaged over each edge's carriers at 300 K", "program": "Our DFT code and BoltzTraP2 26.3.1", "known_error": "We have no test with 4f electrons in the core, and in our tests on two lead chalcogenides, of whose gaps spin–orbit coupling takes much, masses without it were about four times the measured ones or more."}, "notes": ["A carrier's mass is the harmonic mean over directions.", "The distance to the next band is the least at one k-point, among the states within 0.1 eV of the edge.", "Spin–orbit coupling on its heavy atoms can change the masses markedly.", "Real 4f levels, which are left out, can lie within the gap, and then take the place of a band edge.", "Coordinates of k are in the reciprocal axes of the conventional cell.", "The remaining notes are on the crystal's structure and ground state.", "Dy is calculated as trivalent, with its 4f electrons held in the core, so their moment and levels are left out. Its PAW file is pslibrary's, regenerated with an added f projector that was set by agreement with VASP.", "Without spin–orbit coupling, the gap in r²SCAN+rVV10 of a compound of Pb, Bi or Po can be far wider than the real one, as it is in PbTe and Bi₂Te₃."], "caution": "Some of these results are doubtful; see the notes after them.", "structure": {"cell": {"a": 9.529, "b": 13.377, "c": 8.274, "beta": 125.08}, "sites": [["Ca", "4a", 0, -0.0001, 0], ["Ca", "4a", 0.1005, 0.2484, 0.7113], ["Ca", "4a", 0.3152, 0.1792, 0.3482], ["Dy", "4a", 0.0683, 0.4269, 0.3522], ["Bi", "4a", 0.2422, 0.3802, 0.1031], ["Bi", "4a", 0.3175, 0.0605, 0.982], ["Bi", "4a", 0.4282, 0.3105, 0.7235]], "relaxed_in": "r²SCAN+rVV10", "starting_structure": "a guess, made by putting other elements into another crystal's structure, and relaxing or resizing it with learned potentials"}, "values": {"electron_mass_mₑ": 1.3, "electron_masses_by_direction_mₑ": {"at 16° from the normal to the bc plane": 1.1, "along b": 1.1, "at 16° from c": 1.9}, "electron_density_of_states_mass_mₑ": 3.1, "effective_density_of_conduction_states_at_300_K_per_cm3": 1.4e+20, "conduction_bottom_at": "near k = (0.25, 0.58, −0.58)", "distance_to_the_next_conduction_band_eV": 0.0, "hole_mass_mₑ": 0.25, "hole_masses_by_direction_mₑ": {"along b": 0.24, "at 3° from a": 0.25, "at 3° from the normal to the ab plane": 0.27}, "hole_density_of_states_mass_mₑ": 0.31, "effective_density_of_valence_states_at_300_K_per_cm3": 4.4e+18, "valence_top_at": "Γ", "distance_to_the_next_valence_band_eV": 0.0}, "ground_state": {"method": "r²SCAN+rVV10", "program": "our DFT code", "energy_above_hull_meV_per_atom": 0, "magnetic_order_without_4f_moments": "none"}, "notes_on_the_results": {"notes": ["Spin–orbit coupling, which is left out, may take much of so narrow a gap or invert it, which would make these masses false.", "The remaining notes are on the crystal's structure and ground state.", "A further run in VASP shows that spin–orbit coupling may open, close or invert a gap in the ground state."]}, "run_times": {"this_property": ["Our DFT code, r²SCAN+rVV10 single point with band energies, 7 runs (14 atoms, 60 k-points): from 15 s (bands at 1 k-point) to 3.2 min (bands at 259 k-points) on 16 vCPUs (Intel Xeon), summing to 10 min.", "BoltzTraP2, band interpolation and Boltzmann transport (14 atoms, 7 bands, 691 irreducible k-points): 22 s on 4 vCPUs (AMD EPYC).", "Together these used 2.8 vCPU-hours."]}}